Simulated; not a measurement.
{"formula": "La4BiSe3", "space_group": "Pmmm", "property": "orbital make-up of the electronic states", "method": {"name": "r²SCAN+rVV10, with Löwdin's projections of the states", "program": "our DFT code", "known_error": "In our tests on 61 crystals, our DFT code and VASP agreed within 0.05 eV on a centre and 1 point on a share nine times in ten, but another choice of orbitals often changes a share by 10 to 60% of itself, and typically moves a centre by 0.1 eV, or by 0.3 for an early metal's d and 0.7 for a metal's p."}, "notes": ["Our DFT code projects the states on free atoms' orbitals, made orthogonal by Löwdin's method, and our own script averages over energy, so counts and shares are approximate.", "A shell's centre is the mean energy of the middle 80% of its filled states, over all its element's atoms, and its marks are the means around their 10% and 90% points. Its count includes its share of the bonds, so a formally empty shell has one too.", "Energies are from the Fermi level, and states are counted down to −12 eV, or −17 for La 5d, Bi 6s, Bi 6p and Se 4p. A shell may have gaps between its marks, so its centre is a mean and needn't be a level. Weight in a distant band can pull a mark far out, and the centre too.", "Densities of states are of both spins, and are converged to about 5%, except beside narrow peaks and in dips. Those at the Fermi level are averaged over about 0.1 eV, so beside a steep edge they take in its tail.", "The rest of the states lies in shells that aren't named, such as most elements' outer s, or in no orbital, as between the atoms. Most metals' empty p shells aren't projected on, so their neighbours' counts and shares take in part of that weight.", "The d shell of La is wide enough to take in part of the neighbours' states, so its weight in the filled states and at the Fermi level can be too high.", "The f shell of La is empty in the free atom, so its count is mixed in from other states, and its weight in the filled states and at the Fermi level depends much on the projection.", "These states are calculated without spin–orbit coupling, which would split Bi 6p and Se 4p."], "values": {"filled_shells": {"La 5d": {"electrons_per_atom": 2.1, "centre_eV": null, "lower_mark_eV": null, "upper_mark_eV": -0.3}, "La 4f": {"electrons_per_atom": 0.2, "centre_eV": -2.1, "lower_mark_eV": -4.6, "upper_mark_eV": -0.1}, "Bi 6s": {"electrons_per_atom": 1.5, "centre_eV": -11.0, "lower_mark_eV": -11.2, "upper_mark_eV": -10.7}, "Bi 6p": {"electrons_per_atom": 3.6, "centre_eV": -2.48, "lower_mark_eV": -3.5, "upper_mark_eV": -1.7}, "Se 4p": {"electrons_per_atom": 4.5, "centre_eV": -4.39, "lower_mark_eV": -5.1, "upper_mark_eV": -3.7}}, "states_at_the_fermi_level_per_eV_per_atom": 0.56, "mean_states_per_eV_per_atom_in_ranges_from_the_fermi_level": {"−1.5 to 0 eV": 0.25, "−0.3 to 0 eV": 0.44, "0 to 0.3 eV": 0.64, "0 to 1.5 eV": 1.81}, "shares_at_the_fermi_level_percent": {"La 5d": 71, "La 4f": 17, "Se 4p": 4, "Bi 6p": 3, "the rest": 5}, "states_at_the_fermi_level_per_eV_per_atom_of_its_element": {"La 5d": 0.79, "La 4f": 0.19, "Bi 6s": 0.004, "Bi 6p": 0.12, "Se 4p": 0.058}}, "structure": {"cell": {"a": 4.399, "b": 6.237, "c": 8.813}, "sites": [["La", "1a", 0, 0, 0], ["La", "1c", 0, 0, 0.5], ["La", "2t", 0.5, 0.5, 0.2661], ["Bi", "1e", 0, 0.5, 0], ["Se", "1g", 0, 0.5, 0.5], ["Se", "2s", 0.5, 0, 0.2515]], "relaxed_in": "r²SCAN+rVV10", "starting_structure": "a calculated one from the Alexandria database"}, "ground_state": {"method": "r²SCAN+rVV10", "program": "our DFT code", "energy_above_hull_meV_per_atom": 36, "magnetic_order": "none"}, "notes_on_the_results": {"notes": ["Part of La 5d lies far down, among the s bands, which pull its lower mark down to −8.7 eV, and can pull its centre too, which comes out at −3.08 eV, so neither is given as a value.", "Within 1.5 eV of the Fermi level the density of states, per eV and atom and averaged over about 0.1 eV, is highest (8.09) at the upper end of that range. Within 1.5 eV of the Fermi level it is lowest (0.042) at −1.45 eV."]}, "run_times": {"this_property": ["Our DFT code, r²SCAN+rVV10 single point with density of states (8 atoms, 192 k-points, 1,320-point k-mesh for the density of states): 42 s on 16 vCPUs (Intel Xeon)."]}}